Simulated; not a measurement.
{"formula": "PdGa2Al8", "space_group": "C2/m", "property": "optical response and colour of a metal", "method": {"name": "r²SCAN", "program": "dft", "known_error": "In our tests on 21 metals, its reflectance near 633 nm missed the measured one by 4 percentage points in the median, but by 19 to 28 in copper, TiN and AuAl₂, and in an earlier test by 38 in VN."}, "notes": ["The spectrum is that of independent particles, without local fields or spin–orbit coupling. The free electrons' damping isn't calculated, but taken as 0.1 eV. The transitions between bands are smeared by 0.1 eV, and their lifetimes, which would smooth peaks and dips, are left out.", "A reflectance is a flat surface's at normal incidence, and the colour is that of its mirror reflection in daylight. They and ε are means over polarisations. The film is free-standing and has that mean ε, and the sunlight is AM1.5G. The sphere is far smaller than the wavelength, and a value for a range is a mean over photon energy.", "The lowest plasmon is taken as the first energy at which ε₁ rises through zero with an ε₂ under 2, or under 5 if that zero is sharp. The strongest peak of energy loss can lie far higher. Over 8 eV ε₁ often grazes zero, so the plasmon can be many eV wide, and another zero could have counted. Its energy hasn't been tested against measurement."], "values": {"unscreened_plasma_energy_of_free_electrons_eV": 8.19, "least_unscreened_plasma_energy_over_polarisations_eV": 7.57, "polarisation_of_plasmon_and_onset": "in the direction in which the crystal conducts best", "lowest_plasmon_eV": 15.41, "interband_onset_eV": null, "reflectance_percent": {"450 nm": 83, "550 nm": 82, "633 nm": 83, "650 nm": 83}, "permittivity_at_633_nm": {"ε1": -37, "ε2": 31}, "interband_ε2": {"0.5 eV": 243, "0.75 eV": 140, "1 eV": 74, "1.25 eV": 48, "1.5 eV": 36, "2 eV": 29, "3 eV": 12, "5 eV": 3.7}, "plasmonic_quality_−ε1/ε2_at_633_nm": 1.2, "colour_CIELAB": {"L*": 93, "a*": 0, "b*": -1, "C*": 1}, "sunlight_absorbed_by_an_opaque_piece_percent": 15, "daylight_through_a_10_nm_film_percent": 10, "width_of_hyperbolic_range_eV": 0.0, "absorption_of_a_small_sphere_in_water_um2_per_um3": {"400 to 700 nm": 5.0, "700 to 1350 nm": 1.3}, "mean_interband_ε2_from_800_to_2500_nm": 95}, "structure": {"cell": {"a": 14.306, "b": 4.043, "c": 6.233, "beta": 105.51}, "sites": [["Pd", "2a", 0, 0, 0], ["Ga", "4i", 0.2799, 0, 0.3672], ["Al", "4i", 0.088, 0, 0.4407], ["Al", "4i", 0.1788, 0, 0.909], ["Al", "4i", 0.3651, 0, 0.8251], ["Al", "4i", 0.4569, 0, 0.2724]], "relaxed_in": "r²SCAN", "starting_structure": "a calculated one from the Alexandria database"}, "ground_state": {"method": "r²SCAN", "program": "dft", "energy_above_hull_meV_per_atom": 100, "magnetic_order": "none"}, "notes_on_the_results": {"notes": ["The free electrons' plasma energy is 8.19 eV (9.0 along b, 7.9 at 10° from a and 7.6 at 26° from c). The plasmon is given for light polarised in the direction in which the crystal conducts best. With the transitions between bands, the lowest plasmon lies at 15.41 eV, where that polarisation's ε₁ rises through zero and ε₂, with the free electrons' part, is 0.21.", "For light polarised in the direction in which the crystal conducts best, the ε₂ of the transitions between bands is already over 1 at 0.3 eV, the lowest energy that is looked at, so no onset is given. A clear window, in which it stays under 1 just above the plasmon, is looked for only where the plasmon lies under 5 eV.", "At 633 nm, depending on the polarisation, the reflectance runs from 79 to 88%, a contrast of 9 points.", "The absorption of a small sphere of it in water has no strong, clear peak between 0.5 and 5 eV, but rises to 54 μm² per μm³ by 5 eV. The sphere's plasmon needs ε₁ near −3.5 and a small ε₂."]}, "run_times": {"this_property": ["r²SCAN single point with independent-particle optics (11 atoms, 392 k-points, 196-point k-mesh for the optics, 95 bands, k·p interpolation between the k-points): 40 s on 16 vCPUs (AMD EPYC)."]}}